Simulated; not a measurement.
{"formula": "CuNiS2", "space_group": "P-4m2", "property": "band gap", "method": {"name": "HSE06, without phonons or spin–orbit coupling", "program": "dft", "known_error": "In our tests on 44 magnetic insulators of 3d metals, HSE06 missed the measured gap, mostly an edge of absorption, by 0.7 eV on average, and was usually too wide."}, "notes": ["Whether the gap is direct is judged in the zone of the magnetic cell, which is 4 times as large as the crystal's primitive cell and folds its bands.", "HSE06 can open a false gap in a magnetic chalcogenide, pnictide or intermetallic compound of V, Cr, Fe, Co or Ni that is really a metal, or make a real gap far too wide: in one of our tests three times the measured one.", "The remaining notes are on the crystal's structure and ground state.", "Without a U, r²SCAN can turn an insulating sulfide or selenide with moments into a metal, as r²SCAN did GaV₄S₈ in our tests, though most such metals had no gap in HSE06 either.", "r²SCAN can give a metal moments that are too large, or that the real one lacks, and can choose the wrong order."], "caution": "The crystal's structure or ground state is in some doubt; see the notes after the results.", "structure": {"cell": {"a": 3.628, "c": 5.108}, "sites": [["Cu", "1a", 0, 0, 0], ["Ni", "1c", 0.5, 0.5, 0.5], ["S", "2g", 0, 0.5, 0.2608]], "relaxed_in": "r²SCAN", "starting_structure": "a calculated one from the Alexandria database"}, "values": {"band_gap_eV": 0.16, "gap_type": "indirect", "least_direct_gap_eV": 0.42}, "ground_state": {"method": "r²SCAN", "program": "dft", "energy_above_hull_meV_per_atom": 32, "band_gap_eV": 0.0, "magnetic_order": "antiferromagnetic"}, "notes_on_the_results": {"notes": ["The remaining notes are on the crystal's structure and ground state.", "Another structure of this formula, one from Alexandria in space group Cmc2_1, lies 12 meV per atom below the crystal."]}, "run_times": {"this_property": ["HSE06 single point with band energies, 3 runs (16 atoms, 64 k-points, spin-polarised): from 1.8 min to 3.7 min (both of those: bands at 6 k-points) on 16 vCPUs (AMD EPYC), summing to 7.8 min.", "PBEsol+U single point, 2 runs (16 atoms, 9 k-points, spin-polarised): 20 to 22 s each on 4 vCPUs (Intel Xeon).", "PBEsol+U search for the lowest filling of the orbitals (16 atoms, 9 k-points, spin-polarised, light settings): 44 s on 4 vCPUs (Intel Xeon).", "Together these used 2.2 vCPU-hours."]}}